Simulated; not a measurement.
{"formula": "HfZrTiNi4As4", "space_group": "Pm", "property": "relaxed structure and formation energy", "method": {"name": "r²SCAN", "program": "dft", "known_error": "On compounds other than oxides and halides in our tests, it missed measured formation enthalpies by 0.06 eV per atom and volumes by 1.6% on average. Its competing phases and elements may have used any of our builds. Put on one zero, their energies agreed within 0.13 meV per atom in nine of ten, but about one magnetic run in fifty ended in another state."}, "notes": ["A learned potential took the relaxation's first steps, and DFT finished it. No distortion of lower symmetry was looked for, except any that an order of spins or orbitals brings, so the crystal may be unstable against one.", "The values with spin–orbit coupling rest on a further run, with no atom moved. All the others leave it out.", "The hull is built from a list of measured and predicted phases of these elements, in the same method. Most of those were relaxed by a learned potential and then loosely by DFT, which in a few left the potential's cell as it was.", "In our tests the cohesive energies of 22 transition metals missed by 0.4 eV per atom on average, and a compound carries its elements' errors in proportion.", "The states at the Fermi level are averaged over about 0.1 eV.", "A label such as Ni1 counts that element's sites, in the structure's order.", "Our list of phases has no other structure of this formula, so none was compared."], "values": {"formation_energy_eV_per_atom": -0.793, "energy_above_hull_meV_per_atom": 27, "cohesive_energy_eV_per_atom": 5.05, "band_gap_eV": 0.0, "states_at_fermi_level_per_eV_per_atom": 0.23, "unenhanced_sommerfeld_coefficient_mJ_per_K2_per_mol_of_atoms": 0.53, "density_g_per_cm3": 8.29, "volume_Å3_per_atom": 15.51, "magnetic_order": "none", "formation_energy_with_spin_orbit_eV_per_atom": -0.792, "band_gap_with_spin_orbit_eV": 0.0, "states_at_fermi_level_with_spin_orbit_per_eV_per_atom": 0.23, "dimensions_of_bonding": 3, "is_polar": true, "nearest_neighbours_Å": {"Ni–As": 2.35, "Hf–As": 2.58, "Ti–As": 2.66, "Zr–As": 2.7}, "neighbours": {"Hf": "5 As (1 at 2.58, 2 at 2.65 and 2 at 2.73 Å), 6 Ni at 2.78 to 3.03 Å and 2 Ti at 3.24 and 3.37 Å [1 more As at 3.53 Å]", "Zr": "5 As (3 at 2.70 and 2 at 2.78 Å), 6 Ni (3 at 2.76, 1 at 2.98 and 2 at 3.00 Å) and 2 Ti at 3.30 Å [1 more As at 3.40 Å]", "Ti": "5 As (2 at 2.66, 1 at 2.70 and 2 at 2.71 Å), 6 Ni at 2.69 to 2.99 Å, 2 Hf at 3.24 and 3.37 Å and 2 Zr at 3.30 Å [1 more As at 3.64 Å]", "Ni1": "4 As (1 at 2.36, 2 at 2.37 and 1 at 2.39 Å), 2 Ni at 2.75 Å, 1 Hf at 2.78 Å, 1 Ti at 2.99 Å and 2 Zr at 3.00 Å [NiAs₄ tetrahedron, angles 91 to 118°]", "Ni2": "4 As (2 at 2.35, 1 at 2.48 and 1 at 2.50 Å), 2 Ni at 2.64 Å, 1 Ti at 2.69 Å, 2 Zr at 2.76 Å and 1 Hf at 3.03 Å [NiAs₄ tetrahedron, angles 102 to 114°]", "Ni3 and Ni4": "4 As at 2.36 to 2.50 Å, 2 Ni at 2.64 to 2.75 Å, 1 Zr at 2.76 to 2.98 Å, 2 Ti at 2.82 to 2.93 Å and 2 Hf at 2.85 to 3.00 Å [NiAs₄ tetrahedron, angles 97 to 118°]", "As1": "4 Ni (1 at 2.36, 2 at 2.44 and 1 at 2.48 Å), 1 Hf at 2.58 Å and 2 Zr at 2.78 Å", "As2": "4 Ni (2 at 2.36, 1 at 2.39 and 1 at 2.50 Å), 2 Zr at 2.70 Å and 1 Ti at 2.70 Å", "As3": "4 Ni (1 at 2.36, 2 at 2.37 and 1 at 2.50 Å), 2 Ti at 2.66 Å, 1 Zr at 2.70 Å and 2 Hf at 2.73 Å", "As4": "4 Ni (2 at 2.35, 1 at 2.39 and 1 at 2.47 Å), 2 Hf at 2.65 Å and 2 Ti at 2.71 Å"}, "shortest_distances_of_other_pairs_Å": {"Hf–Hf": 3.78, "Zr–Zr": 3.78, "Ti–Ti": 3.78}, "lowest_mixture_of_other_formulas": [{"formula": "Hf2TiNi4As4", "space_group": "Pm", "share_of_atoms": 0.5, "formation_energy_eV_per_atom": -0.787, "structure_is_from": "OQMD"}, {"formula": "Zr2Ni3As3", "space_group": "Pnma", "share_of_atoms": 0.364, "formation_energy_eV_per_atom": -0.861, "structure_is_from": "OQMD"}, {"formula": "TiNiAs", "space_group": "Pnma", "share_of_atoms": 0.136, "formation_energy_eV_per_atom": -0.826, "structure_is_from": "the Materials Project"}], "energy_above_that_mixture_meV_per_atom": 27}, "structure": {"cell": {"a": 6.328, "b": 3.777, "c": 7.139, "beta": 90.34}, "sites": [["Hf", "1a", 0, 0, 0], ["Zr", "1b", 0.462, 0.5, 0.5096], ["Ti", "1a", 0.5118, 0, 0.1334], ["Ni", "1a", 0.1264, 0, 0.3735], ["Ni", "1a", 0.6, 0, 0.7649], ["Ni", "1b", 0.3415, 0.5, 0.8809], ["Ni", "1b", 0.8374, 0.5, 0.2603], ["As", "1a", 0.216, 0, 0.6943], ["As", "1a", 0.7574, 0, 0.4444], ["As", "1b", 0.2244, 0.5, 0.1939], ["As", "1b", 0.7154, 0.5, 0.9315]], "relaxed_in": "r²SCAN", "before_relaxation": {"source": "a calculated one from the Open Quantum Materials Database", "space_group": "Pm", "cell": {"a": 6.332, "b": 3.797, "c": 7.215, "beta": 90.26}, "sites": [["Hf", "1a", 0, 0, 0], ["Zr", "1b", 0.4608, 0.5, 0.5071], ["Ti", "1a", 0.5122, 0, 0.1323], ["Ni", "1a", 0.1281, 0, 0.3716], ["Ni", "1a", 0.5999, 0, 0.7621], ["Ni", "1b", 0.338, 0.5, 0.8783], ["Ni", "1b", 0.8357, 0.5, 0.2571], ["As", "1a", 0.2115, 0, 0.6921], ["As", "1a", 0.7577, 0, 0.4426], ["As", "1b", 0.2259, 0.5, 0.1917], ["As", "1b", 0.7148, 0.5, 0.9291]]}}, "notes_on_the_results": {"notes": ["Through its 5 As, Hf shares edges with 2 Hf, 2 Ti and 6 Ni, and corners with 4 Zr, 4 Ti and 8 Ni. Through its 5 As, Zr shares edges with 2 Zr, 2 Ti and 6 Ni, and corners with 4 Hf and 8 Ni. Through its 5 As, Ti shares edges with 2 Hf, 2 Zr, 2 Ti and 6 Ni, and corners with 4 Hf and 8 Ni. Through its 4 As, each Ni shares edges with 1 to 2 Hf, 1 to 2 Zr, 1 to 2 Ti and 2 Ni, and corners with 0 to 3 Hf, 0 to 3 Zr, 0 to 3 Ti and 8 Ni (Ni–As–Ni 101 to 127°).", "The formation energy is relative to hcp Hf, ω-Zr (lower in r²SCAN than its usual form), ω-Ti (lower in r²SCAN than its usual form), ferromagnetic fcc Ni and black As (not its usual form).", "No lower state came from starting with parallel or opposed spins.", "It has no gap, as the valence and conduction bands overlap, by at least 0.31 eV.", "With spin–orbit coupling it has no gap, as the valence and conduction bands overlap by at least 0.30 eV. Without it there is none, as they overlap by at least 0.31 eV. The two overlaps come from different k-points, so a change in them needn't all be the coupling's."]}, "run_times": {"relaxation_and_ground_state": ["The learned potential PET-OMat, first guess at the structure, which DFT may not use (11 atoms): 8 s on 4 vCPUs (Intel Xeon).", "r²SCAN single point, 4 runs (11 atoms): from 21 s (180 k-points, light settings) to 49 s (48 k-points, spin-polarised) on 4 vCPUs (AMD EPYC), summing to 2.0 min.", "r²SCAN single point, 8 runs: from 14 s (11 atoms, 192 k-points, spin-polarised, light settings) to 46 s (22 atoms, 112 k-points, spin-polarised, light settings) on 16 vCPUs (AMD EPYC), summing to 4.0 min.", "r²SCAN relaxation (11 atoms, 216 k-points, 6 steps): 16 s on 16 vCPUs (AMD EPYC).", "r²SCAN single point with band energies, 3 runs (11 atoms, 270 k-points): from 15 s (bands at 29 k-points) to 67 s (bands at 1,223 k-points) on 16 vCPUs (AMD EPYC), summing to 2.0 min.", "r²SCAN single point with band energies (11 atoms, 270 k-points, bands at 10 k-points): 38 s on 4 vCPUs (AMD EPYC).", "r²SCAN single point with density of states (11 atoms, 96 k-points, 768-point k-mesh for the density of states): 22 s on 16 vCPUs (AMD EPYC).", "r²SCAN+SOC single point with density of states (11 atoms, 96 k-points, 768-point k-mesh for the density of states): 83 s on 16 vCPUs (AMD EPYC).", "r²SCAN+SOC single point with band energies (11 atoms, 96 k-points, bands at 15 k-points): 28 s on 16 vCPUs (AMD EPYC).", "Together these used 2.5 vCPU-hours."]}}